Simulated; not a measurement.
{"formula": "Ba2In2O5", "space_group": "Ima2", "property": "surface energy and band edges", "of": {"face": "(1 0 0)", "terminations": ["O, with In at 0.13 Å beneath it as cut", "Ba, with O at 0.47 Å beneath it as cut"]}, "method": {"name": "r²SCAN on a slab", "program": "dft"}, "notes": ["The cut breaks 21.8 Ba–O (2.77 to 2.86 Å) and 5.4 In–O (2.32 Å) bonds per nm², for the two new faces together.", "The slab's two sides differ, so its energy and stress are their means, and any pair of numbers is in the order of the terminations.", "The slab is bare and stoichiometric. A learned potential (PET-OMat) chose its cut.", "The remaining notes are on the crystal's structure and ground state.", "The gap of an oxide of Zn, Cd, In or tetravalent Sn in r²SCAN is often half the real one."], "caution": "Some of these results are doubtful; see the notes after them.", "values": {"mean_surface_energy_J_per_m2": null, "ionisation_energy_eV": null, "electron_affinity_eV": null}, "structure": {"cell": {"a": 16.709, "b": 6.135, "c": 5.983}, "sites": [["Ba", "8c", 0.1089, 0.0152, 0], ["In", "4a", 0, 0, 0.4952], ["In", "4b", 0.25, 0.5632, 0.0263], ["O", "4b", 0.25, 0.6332, 0.3686], ["O", "8c", 0.008, 0.7459, 0.2488], ["O", "8c", 0.1371, 0.0537, 0.4741]], "relaxed_in": "r²SCAN", "starting_structure": "a calculated one from the Materials Project", "slab": {"atoms": 54, "thickness_A": 25.1, "surface_cell": {"a": 5.98, "b": 6.13, "gamma": 90.0}}}, "ground_state": {"method": "r²SCAN", "program": "dft", "energy_above_hull_meV_per_atom": 1, "magnetic_order": "none"}, "notes_on_the_results": {"notes": ["As cut, the slab seems to have an electric field inside, from a polar cut or from charge that passes between its sides, and it wasn't relaxed. Another termination of this face needn't have one. Such a field tilts a slab's levels, and makes its energy depend on its thickness. So its figures are unreliable, and none is given as a value.", "The remaining notes are on the crystal's structure and ground state.", "Learned potentials relaxed some other structures of this formula and put them higher, and DFT didn't calculate them, so one may still be lower."], "on_the_method": {"known_error": "None applies, since it gives no value."}}, "run_times": {"this_property": ["The learned potential PET-OMat, screening and relaxations of candidate slabs, 4 runs (at most 128 atoms): from 70 s (1 face) to 6.7 min (12 faces) on 16 vCPUs (AMD EPYC), summing to 12 min.", "r²SCAN single point, 23 runs: from 18 s (36 atoms, 40 k-points) to 11 min (90 atoms, 42 k-points, cell with vacuum) on 16 vCPUs, summing to 64 min.", "r²SCAN single point, 4 runs (18 atoms): from 12 s (48 k-points) to 33 s (108 k-points) on 4 vCPUs (AMD EPYC), summing to 83 s.", "r²SCAN single point, 2 runs (108 atoms, cell with vacuum): 8.3 min (30 k-points) and 12 min (36 k-points) on 32 vCPUs (AMD EPYC).", "r²SCAN relaxation in a fixed cell, 4 runs (cell with vacuum): from 3.2 min (54 atoms, 4 k-points, 11 steps) to 24 min (90 atoms, 9 k-points, 8 steps) on 16 vCPUs (AMD EPYC), summing to 43 min.", "r²SCAN single point with band energies, 2 runs (cell with vacuum): 8.6 min (108 atoms, 6 k-points, bands at 14 k-points) and 12 min (90 atoms, 12 k-points, bands at 17 k-points) on 16 vCPUs (AMD EPYC).", "r²SCAN single point with band energies, 2 runs (18 atoms, bands at 1 k-point): 10 s (32 k-points) and 13 s (64 k-points) on 4 vCPUs (AMD EPYC).", "HSE06 single point, 2 runs: 3.2 min (18 atoms, 64 k-points) and 31 min (54 atoms, 4 k-points, cell with vacuum) on 16 vCPUs.", "HSE06 single point (72 atoms, 4 k-points, cell with vacuum): 26 min on 32 vCPUs (AMD EPYC).", "Together these used 71 vCPU-hours.", "These runs were for 6 cuts of its faces together."]}}